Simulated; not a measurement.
{"formula": "Al2Si4O11", "space_group": "P-1", "property": "point defect", "of": {"defect": "N on O's site", "site": ["O", "2i", 0.3998, 0.1813, 0.6319]}, "method": {"name": "HSE06 supercell at one k-point, with the atoms held where r²SCAN+rVV10 left them after a search in PBEsol, and corrected for its size", "program": "VASP 6.6.1, with our DFT code for the band gap and the permittivities, and pydefect 0.10.1 for the correction", "known_error": "Only two deep acceptors' levels were checked, which were 0.06 and 0.13 eV deeper than measured."}, "notes": ["Only the nearest neighbours are listed, so longer bonds may be left out.", "The remaining notes are on the crystal's structure and ground state.", "The gap in r²SCAN+rVV10 is typically 20 to 30% too narrow, by our tests."], "caution": "Some of these results are doubtful; see the notes after them.", "values": {"host_band_gap_eV": 6.12, "stable_charges": [0, -1], "transition_levels": [{"charges": "0/-1", "above_valence_band_eV": 2.21, "below_conduction_band_eV": 3.91}]}, "structure": {"cell": {"a": 5.182, "b": 5.189, "c": 9.364, "alpha": 85.86, "beta": 79.27, "gamma": 61.36}, "sites": [["Al", "2i", 0.1879, 0.1873, -0.0002], ["Si", "2i", 0.2324, 0.5103, 0.7021], ["Si", "2i", 0.4129, 0.137, 0.2993], ["O", "1a", 0, 0, 0], ["O", "2i", 0.0613, 0.2812, 0.3687], ["O", "2i", 0.1163, 0.4895, 0.8749], ["O", "2i", 0.3998, 0.1813, 0.6319], ["O", "2i", 0.461, 0.6432, 0.6755], ["O", "2i", 0.449, 0.0757, 0.1259]], "relaxed_in": "r²SCAN+rVV10", "starting_structure": "a measured one from the Crystallography Open Database"}, "ground_state": {"method": "r²SCAN+rVV10", "program": "our DFT code", "energy_above_hull_meV_per_atom": 56, "magnetic_order": "none"}, "notes_on_the_results": {"notes": ["Charges from +1 to −1 were calculated, in a supercell of 68 atoms whose images lie 10.4 Å apart. There, at one mean-value k-point, away from Γ, VASP relaxed ten defect structures with PBEsol, and then, with r²SCAN+rVV10, the best at each charge that the defect held. A relaxation stops, often at its first step in the second functional, once it is predicted to gain under 4 meV more in the first or 8 meV in the second, and that gain is counted. One that runs out of steps may have up to 50 meV left. The size correction (after Kumagai and Oba) uses a static permittivity of 4.1 to 5.8 by axis. Of three sites it is on the one that is lowest at a charge of −1, by 0.04 and 2.28 eV in PBEsol. Its other charges were started only there, and on another site its levels may differ. Of the six sites that O has, only three were calculated.", "VASP then ran HSE06 on two of the defect's structures and on the perfect cell, with the atoms held. Those are the states that were stable in r²SCAN or might become so, and the hybrid hasn't tested any other charge. The valence-band top is the perfect cell's highest level, moved by r²SCAN's step from its k-point to the true top, and the gap of 6.1 eV is HSE06's by our DFT code.", "As the Fermi level rises through the gap, the defect's charge goes from 0 to −1. (0/−1) lies 2.21 eV above the valence-band top and 3.91 eV below the conduction-band bottom. No positive state was found to be stable in the gap.", "Counting from the valence-band top, the study from r²SCAN+rVV10's energies, in the same gap, has (0/−1) at 2.22 eV.", "At a charge of −1, it has 2 Si at 1.63 Å, where O had 2 Si at 1.62 Å. At a charge of 0, with one unpaired electron and 85% of the atoms' spin on one N, it has 2 Si at 1.71 Å, where O had 2 Si at 1.62 Å.", "HSE06 often makes so wide a gap too narrow, by a few tenths of an eV or, in the widest, by over 2 eV, so levels may lie further from one edge or both than is given, and one just inside the true gap may be missed."]}, "run_times": {"this_property": ["Our DFT code, r²SCAN single point (17 atoms, 60 k-points): 8 s on 4 vCPUs (AMD EPYC).", "Our DFT code, r²SCAN single point (17 atoms, 196 k-points): 7 s on 16 vCPUs (AMD EPYC).", "Our DFT code, r²SCAN single point with band energies, 2 runs (17 atoms): 7 s (60 k-points, bands at 132 k-points) and 7 s (108 k-points, bands at 4 k-points) on 16 vCPUs (AMD EPYC).", "Our DFT code, r²SCAN single point with band energies (17 atoms, 60 k-points, bands at 7 k-points): 7 s on 4 vCPUs (AMD EPYC).", "Our DFT code, HSE06 single point with band energies (17 atoms, 30 k-points, bands at 1 k-point): 54 s on 16 vCPUs (AMD EPYC).", "Our DFT code, r²SCAN DFPT Γ-point phonons, permittivity and Born charges with their ground state (17 atoms, 60 k-points, further k-points of its own for the field's response): 27 s on 16 vCPUs (AMD EPYC).", "pydefect, finite-size charge corrections, 10 runs: 2 to 3 s each on 4 vCPUs, summing to 22 s.", "Its runs, timed or not, include those on the perfect crystal, and the semilocal search for the defect's structures."]}}